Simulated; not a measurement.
{"material": "amorphous Hf₀.₇Nb₀.₃O₁.₈₄N₀.₂ on InGaAs₂", "family": "amorphous insulators on silicon, germanium and other cubic channels", "design": {"channel": "InGaAs2", "host": "Hf", "guest": "Nb", "share": 0.3, "nitrogen": 0.1}, "what": "one periodic stack of amorphous Hf₀.₇Nb₀.₃O₁.₈₄N₀.₂ and InGaAs₂(001), with two interfaces", "formula": "Ga24Hf32In24Nb14As40N10O96", "method": "A stack is periodic, with two abrupt interfaces on InGaAs₂(001), and has no native oxide, interlayer, hydrogen or fixed charge. Both of the channel's faces end in Ga and In. The insulator has just enough extra anions to take the electrons of the faces' cut bonds. The channel is an unstrained, ordered cell of eight atoms, and not a random alloy. The insulator was melted and quenched between the faces by the learned potential PET-MAD, with every mass set to 25 u, under restraints that keep the channel whole, its back bonds free of anions, the anions apart and the film unpolarised. Then r²SCAN relaxed it for up to about eight steps at one k-point, with the channel's inner planes held, and lined up the two sides by the potentials at their atoms. The insulator's edges are medians over 6 cells of the glass alone, which PET-MAD quenched and r²SCAN relaxed. They are from PBE0 with 1/ε∞ of exact exchange, in one snapshot of PET-MAD's zero-point and 300 K vibrations. The channel's edges are HSE06's at r²SCAN's lattice, with the valence edge raised as spin–orbit coupling raises r²SCAN's. The code is our DFT code, but for the channel's lattice and spin–orbit shift and the glass's ε∞, which are VASP's.", "check_against_measurements": {"summary": "This method failed its check, against internal photoemission from one group on 12 channels and photoemission from seven groups on silicon. Between channels, a change in the insulator's conduction edge over the channel's valence edge was 0.68 eV off (root mean square), where 0.5 was allowed and predicting no change gives 0.70. A change of insulator was 0.69 eV off for electrons, against 0.64, and 0.87 for holes, against 0.92. Without silica, both were about twice as far off as predicting no change. Against internal photoemission, the conduction edges of insulators other than silica lay 0.5 eV too low on silicon, on average, and 0.5 eV too high on germanium. Barriers for holes were 0.7 eV too high on average, and Al₂O₃'s and HfO₂'s on silicon 0.9 to 2.3 eV too high. Nine of the alloy channels weren't compared, SiGe among them. The channel's gap, which the barrier for electrons subtracts, is unchecked, as are the density, the permittivity and the bonds.", "properties": {}}, "caveats": ["The potential feels no long-range field, and it sets where the ions near the interface end up, and so the interface's dipole. Melting eight pairs again in r²SCAN moved their mean barriers by up to 0.7 eV, and the standard errors leave that out.", "A stack has a gap if r²SCAN gives it over 0.3 eV at its one k-point. The others are averaged in, and the mean is unsound if they are the majority.", "By our own rule, a cell is partly crystallised if its cations' strongest Bragg peak is over half a perfect crystal's. Glassy ones have 0.15 to 0.4 of it, and some lie between.", "The hybrid's gaps of these glasses can miss those of real films by about 2 eV either way. Silica's is 9.9 eV against a measured 8.9 (Afanas'ev and Stesmans, 2000)."], "against_photoemission": "This very pair wasn't compared. In the check's HfO₂ on InGaAs₂, the insulator's conduction edge over the channel's valence edge is within 0.1 eV of one group's measured value, and the barrier for holes is 0.55 eV above what follows from that group's gap of the insulator. Nitrogen moves the valence edge, and this design may miss by another amount.", "this_stack": {"electron_barrier_ev": 1.879, "hole_barrier_ev": 2.345, "r2scan_gap_at_one_k_point_ev": 1.064}, "mean_of_all_stacks": {"electron_barrier_ev": 1.902, "hole_barrier_ev": 2.322, "percent_with_a_gap": 100.0}, "partly_crystallised": false, "strongest_bragg_peak_of_the_cations": 0.224, "mean_atom_of_the_channel_faces": {"bonds_to_insulator_anions": 2.125, "bonds_to_insulator_cations": 0.125, "bonds_along_the_face": 0.0, "share_with_under_four_bonds": 0.062}, "largest_force_left_ev_angstrom": 0.085, "quench_ps": 13.8, "structure_from_learned_potential": {"lattice_angstrom": [[11.782, 0.0, 0.0], [0.0, 11.782, 0.0], [0.0, 0.0, 32.04]], "sites_fractional": [["Ga", 0.009, 0.0267, 0.4558], ["In", 0.2177, 0.2416, 0.4657], ["Ga", 0.9986, 0.5191, 0.4623], ["In", 0.2182, 0.7474, 0.4638], ["Ga", 0.4577, 0.959, 0.4443], ["In", 0.7909, 0.2955, 0.4723], ["Ga", 0.5093, 0.5153, 0.4572], ["In", 0.7306, 0.7226, 0.4574], ["As", 0.1121, 0.3827, 0.4167], ["As", 0.3768, 0.1348, 0.4176], ["As", 0.11, 0.8797, 0.4127], ["As", 0.374, 0.6317, 0.4165], ["As", 0.6234, 0.3721, 0.4196], ["As", 0.8815, 0.147, 0.415], ["As", 0.6182, 0.8697, 0.4116], ["As", 0.8816, 0.6247, 0.4113], ["Ga", 0.0017, 0.2541, 0.3678], ["In", 0.2503, 0.0011, 0.3681], ["Ga", 0.9995, 0.7526, 0.3674], ["In", 0.2516, 0.5005, 0.369], ["Ga", 0.5038, 0.2506, 0.3703], ["In", 0.7558, 0.008, 0.369], ["Ga", 0.4944, 0.7459, 0.3675], ["In", 0.7464, 0.4949, 0.3678], ["As", 0.1151, 0.125, 0.3218], ["As", 0.385, 0.375, 0.3218], ["As", 0.1151, 0.625, 0.3218], ["As", 0.385, 0.875, 0.3218], ["As", 0.6151, 0.125, 0.3218], ["As", 0.885, 0.375, 0.3218], ["As", 0.6151, 0.625, 0.3218], ["As", 0.885, 0.875, 0.3218], ["Ga", 0.0, 0.0, 0.2758], ["In", 0.25, 0.25, 0.2758], ["Ga", 0.0, 0.5, 0.2758], ["In", 0.25, 0.75, 0.2758], ["Ga", 0.5, 0.0, 0.2758], ["In", 0.75, 0.25, 0.2758], ["Ga", 0.5, 0.5, 0.2758], ["In", 0.75, 0.75, 0.2758], ["As", 0.1151, 0.375, 0.2298], ["As", 0.385, 0.125, 0.2298], ["As", 0.1151, 0.875, 0.2298], ["As", 0.385, 0.625, 0.2298], ["As", 0.6151, 0.375, 0.2298], ["As", 0.885, 0.125, 0.2298], ["As", 0.6151, 0.875, 0.2298], ["As", 0.885, 0.625, 0.2298], ["Ga", 0.0, 0.25, 0.1839], ["In", 0.25, 0.0, 0.1839], ["Ga", 0.0, 0.75, 0.1839], ["In", 0.25, 0.5, 0.1839], ["Ga", 0.5, 0.25, 0.1839], ["In", 0.75, 0.0, 0.1839], ["Ga", 0.5, 0.75, 0.1839], ["In", 0.75, 0.5, 0.1839], ["As", 0.1151, 0.125, 0.1379], ["As", 0.385, 0.375, 0.1379], ["As", 0.1151, 0.625, 0.1379], ["As", 0.385, 0.875, 0.1379], ["As", 0.6151, 0.125, 0.1379], ["As", 0.885, 0.375, 0.1379], ["As", 0.6151, 0.625, 0.1379], ["As", 0.885, 0.875, 0.1379], ["Ga", 0.9942, 0.006, 0.0963], ["In", 0.2464, 0.2593, 0.0893], ["Ga", 0.9951, 0.5048, 0.0898], ["In", 0.248, 0.7524, 0.093], ["Ga", 0.4955, 0.0042, 0.0935], ["In", 0.7453, 0.2557, 0.0928], ["Ga", 0.5013, 0.4978, 0.0919], ["In", 0.7505, 0.7477, 0.0906], ["As", 0.1188, 0.3963, 0.0401], ["As", 0.3822, 0.1247, 0.0461], ["As", 0.1019, 0.881, 0.054], ["As", 0.3885, 0.6295, 0.0484], ["As", 0.6195, 0.3792, 0.0439], ["As", 0.8902, 0.135, 0.0508], ["As", 0.6122, 0.8827, 0.0472], ["As", 0.8752, 0.622, 0.0402], ["Ga", 0.9966, 0.2608, 0.0026], ["In", 0.2313, 0.9991, 0.007], ["Ga", 0.0012, 0.7599, 0.0041], ["In", 0.2273, 0.5663, 0.997], ["Ga", 0.518, 0.2343, 0.0034], ["In", 0.7556, 0.0116, 0.0079], ["Ga", 0.466, 0.7867, 0.006], ["In", 0.7274, 0.5096, 0.9881], ["O", 0.0514, 0.2701, 0.8221], ["Hf", 0.1174, 0.1106, 0.9219], ["Hf", 0.3371, 0.9743, 0.6435], ["O", 0.5275, 0.4325, 0.7252], ["Nb", 0.7267, 0.1819, 0.761], ["Hf", 0.3768, 0.2607, 0.62], ["Hf", 0.6759, 0.443, 0.6923], ["N", 0.1524, 0.8727, 0.7294], ["O", 0.2981, 0.5616, 0.6966], ["O", 0.4265, 0.444, 0.4991], ["Hf", 0.3952, 0.0166, 0.8629], ["N", 0.7314, 0.5203, 0.7526], ["O", 0.715, 0.8264, 0.7781], ["O", 0.1138, 0.1044, 0.4871], ["O", 0.8875, 0.3319, 0.9704], ["Hf", 0.3567, 0.2738, 0.905], ["O", 0.8452, 0.1711, 0.513], ["N", 0.9393, 0.298, 0.5932], ["N", 0.7778, 0.5328, 0.9256], ["O", 0.6883, 0.3302, 0.7936], ["Hf", 0.8254, 0.9791, 0.684], ["O", 0.1944, 0.2921, 0.9229], ["Hf", 0.3773, 0.8484, 0.5409], ["O", 0.9958, 0.0244, 0.6635], ["Nb", 0.6001, 0.2602, 0.842], ["Hf", 0.6465, 0.168, 0.6515], ["O", 0.0749, 0.6345, 0.4884], ["Hf", 0.7574, 0.6392, 0.8774], ["O", 0.231, 0.2538, 0.53], ["O", 0.646, 0.2706, 0.8996], ["O", 0.7265, 0.3641, 0.5327], ["O", 0.9171, 0.8513, 0.9694], ["N", 0.5085, 0.8813, 0.8302], ["O", 0.4658, 0.1807, 0.863], ["O", 0.6724, 0.2568, 0.7122], ["O", 0.2662, 0.0649, 0.6996], ["O", 0.4878, 0.2976, 0.5734], ["O", 0.8229, 0.9678, 0.5708], ["O", 0.7056, 0.2045, 0.5943], ["O", 0.7231, 0.0336, 0.7379], ["O", 0.7822, 0.0154, 0.9425], ["O", 0.9244, 0.9224, 0.4859], ["Hf", 0.2452, 0.801, 0.9349], ["O", 0.4382, 0.2606, 0.9566], ["Hf", 0.3564, 0.4066, 0.7269], ["O", 0.7687, 0.4661, 0.5994], ["O", 0.6385, 0.1466, 0.9788], ["O", 0.002, 0.796, 0.5672], ["Hf", 0.2602, 0.7442, 0.7143], ["O", 0.68, 0.0077, 0.6549], ["O", 0.3204, 0.0393, 0.8091], ["Hf", 0.9412, 0.2901, 0.6587], ["O", 0.4136, 0.9098, 0.5968], ["O", 0.9815, 0.5428, 0.5656], ["Nb", 0.3371, 0.0938, 0.7531], ["O", 0.7281, 0.8274, 0.8947], ["O", 0.5535, 0.0123, 0.9054], ["O", 0.8967, 0.6197, 0.6559], ["O", 0.2779, 0.9974, 0.5384], ["Hf", 0.0492, 0.6517, 0.8578], ["O", 0.335, 0.8573, 0.9901], ["O", 0.9393, 0.9467, 0.7369], ["O", 0.5521, 0.5266, 0.9661], ["O", 0.895, 0.5716, 0.838], ["O", 0.5242, 0.7558, 0.9537], ["Hf", 0.8866, 0.8892, 0.912], ["O", 0.1847, 0.9184, 0.6276], ["O", 0.9154, 0.7341, 0.8883], ["O", 0.1645, 0.9553, 0.9459], ["Hf", 0.2171, 0.4977, 0.647], ["O", 0.419, 0.665, 0.5501], ["O", 0.9116, 0.422, 0.4959], ["Hf", 0.3328, 0.4819, 0.8375], ["O", 0.2803, 0.1059, 0.8977], ["O", 0.9852, 0.0253, 0.8857], ["Nb", 0.8823, 0.4237, 0.5613], ["Hf", 0.1171, 0.3599, 0.8718], ["O", 0.0219, 0.4789, 0.9023], ["Hf", 0.6025, 0.958, 0.7797], ["Hf", 0.9133, 0.1691, 0.8498], ["Nb", 0.6283, 0.3747, 0.5799], ["O", 0.6055, 0.3579, 0.6428], ["O", 0.9995, 0.2396, 0.8988], ["O", 0.4684, 0.0015, 0.7454], ["Hf", 0.9638, 0.5414, 0.7066], ["O", 0.3279, 0.4348, 0.602], ["O", 0.4718, 0.1427, 0.6483], ["Nb", 0.7104, 0.6955, 0.7427], ["O", 0.3887, 0.5052, 0.7801], ["Hf", 0.5576, 0.8273, 0.8984], ["Nb", 0.3787, 0.5082, 0.5491], ["Nb", 0.7792, 0.7209, 0.6481], ["Nb", 0.1811, 0.111, 0.5505], ["O", 0.3733, 0.8739, 0.8985], ["Hf", 0.6072, 0.6879, 0.5452], ["O", 0.6933, 0.7148, 0.6011], ["O", 0.369, 0.8718, 0.4756], ["N", 0.0333, 0.0671, 0.5732], ["O", 0.6906, 0.5234, 0.8343], ["O", 0.8799, 0.6775, 0.7406], ["Nb", 0.8755, 0.856, 0.5344], ["O", 0.1481, 0.7506, 0.8899], ["N", 0.6207, 0.1247, 0.8027], ["O", 0.8455, 0.4072, 0.6847], ["O", 0.6749, 0.6171, 0.6836], ["O", 0.8305, 0.1622, 0.6658], ["O", 0.734, 0.8141, 0.6974], ["O", 0.2744, 0.3243, 0.8486], ["N", 0.5624, 0.6674, 0.7758], ["Nb", 0.4456, 0.7356, 0.8091], ["O", 0.0284, 0.2226, 0.7086], ["O", 0.6063, 0.6123, 0.4856], ["O", 0.7645, 0.1112, 0.8702], ["Hf", 0.829, 0.4511, 0.8031], ["O", 0.8438, 0.3331, 0.8544], ["O", 0.3551, 0.8377, 0.6795], ["Nb", 0.0763, 0.285, 0.7615], ["N", 0.7696, 0.7455, 0.5209], ["O", 0.3094, 0.3429, 0.6713], ["O", 0.0474, 0.749, 0.8084], ["N", 0.571, 0.6599, 0.8828], ["O", 0.1643, 0.5159, 0.8435], ["O", 0.3846, 0.2406, 0.7516], ["O", 0.2307, 0.5321, 0.536], ["O", 0.1302, 0.7051, 0.9777], ["O", 0.9642, 0.4227, 0.7601], ["Nb", 0.4742, 0.5875, 0.9236], ["O", 0.091, 0.6543, 0.7181], ["O", 0.8739, 0.1819, 0.7857], ["Hf", 0.8795, 0.3989, 0.9141], ["O", 0.5449, 0.8337, 0.5312], ["Hf", 0.5759, 0.4933, 0.7848], ["O", 0.266, 0.1422, 0.606], ["O", 0.1529, 0.1341, 0.7638], ["O", 0.3675, 0.6479, 0.849], ["O", 0.881, 0.8526, 0.6426], ["O", 0.3263, 0.6394, 0.9442], ["Hf", 0.0288, 0.9303, 0.6116], ["Hf", 0.8603, 0.141, 0.5698], ["O", 0.2229, 0.7681, 0.5292], ["O", 0.0655, 0.4376, 0.6691], ["O", 0.4001, 0.452, 0.8983], ["O", 0.1974, 0.3746, 0.7542], ["Hf", 0.0116, 0.7913, 0.7519], ["O", 0.1738, 0.6274, 0.6132], ["O", 0.5592, 0.5171, 0.5694], ["Nb", 0.6668, 0.1136, 0.9202], ["Hf", 0.0922, 0.0275, 0.7159], ["Hf", 0.1143, 0.6517, 0.5542], ["O", 0.5029, 0.3813, 0.8302], ["O", 0.3365, 0.7601, 0.7691], ["O", 0.0888, 0.1473, 0.9804]]}, "structure_after_r2scan": {"lattice_angstrom": [[11.782, 0.0, 0.0], [0.0, 11.782, 0.0], [0.0, 0.0, 32.04]], "sites_fractional": [["Ga", 0.0098, 0.0187, 0.4552], ["In", 0.2201, 0.2345, 0.4648], ["Ga", 0.0002, 0.5122, 0.4608], ["In", 0.2199, 0.7383, 0.4624], ["Ga", 0.4585, 0.9556, 0.4439], ["In", 0.7961, 0.2848, 0.4702], ["Ga", 0.5118, 0.506, 0.4546], ["In", 0.73, 0.7179, 0.4557], ["As", 0.1143, 0.377, 0.4161], ["As", 0.3796, 0.1321, 0.4172], ["As", 0.1117, 0.8742, 0.4122], ["As", 0.3774, 0.6281, 0.4158], ["As", 0.6252, 0.3628, 0.4182], ["As", 0.8854, 0.1412, 0.4136], ["As", 0.6186, 0.867, 0.411], ["As", 0.8836, 0.6219, 0.4105], ["Ga", 0.0026, 0.2536, 0.3672], ["In", 0.2498, 1.0, 0.3684], ["Ga", 0.9991, 0.7512, 0.367], ["In", 0.2514, 0.4993, 0.3689], ["Ga", 0.5032, 0.2496, 0.3692], ["In", 0.7546, 0.006, 0.3689], ["Ga", 0.4941, 0.7451, 0.3671], ["In", 0.7453, 0.493, 0.368], ["As", 0.1151, 0.125, 0.3218], ["As", 0.385, 0.375, 0.3218], ["As", 0.1151, 0.625, 0.3218], ["As", 0.385, 0.875, 0.3218], ["As", 0.6151, 0.125, 0.3218], ["As", 0.885, 0.375, 0.3218], ["As", 0.6151, 0.625, 0.3218], ["As", 0.885, 0.875, 0.3218], ["Ga", 0.0, 0.0, 0.2758], ["In", 0.25, 0.25, 0.2758], ["Ga", 0.0, 0.5, 0.2758], ["In", 0.25, 0.75, 0.2758], ["Ga", 0.5, 0.0, 0.2758], ["In", 0.75, 0.25, 0.2758], ["Ga", 0.5, 0.5, 0.2758], ["In", 0.75, 0.75, 0.2758], ["As", 0.1151, 0.375, 0.2298], ["As", 0.385, 0.125, 0.2298], ["As", 0.1151, 0.875, 0.2298], ["As", 0.385, 0.625, 0.2298], ["As", 0.6151, 0.375, 0.2298], ["As", 0.885, 0.125, 0.2298], ["As", 0.6151, 0.875, 0.2298], ["As", 0.885, 0.625, 0.2298], ["Ga", 0.0, 0.25, 0.1839], ["In", 0.25, 0.0, 0.1839], ["Ga", 0.0, 0.75, 0.1839], ["In", 0.25, 0.5, 0.1839], ["Ga", 0.5, 0.25, 0.1839], ["In", 0.75, 0.0, 0.1839], ["Ga", 0.5, 0.75, 0.1839], ["In", 0.75, 0.5, 0.1839], ["As", 0.1151, 0.125, 0.1379], ["As", 0.385, 0.375, 0.1379], ["As", 0.1151, 0.625, 0.1379], ["As", 0.385, 0.875, 0.1379], ["As", 0.6151, 0.125, 0.1379], ["As", 0.885, 0.375, 0.1379], ["As", 0.6151, 0.625, 0.1379], ["As", 0.885, 0.875, 0.1379], ["Ga", 0.9975, 0.0024, 0.0956], ["In", 0.2485, 0.2564, 0.0892], ["Ga", 0.9976, 0.5015, 0.0893], ["In", 0.2513, 0.749, 0.0928], ["Ga", 0.4984, 0.0014, 0.0928], ["In", 0.7474, 0.2529, 0.0922], ["Ga", 0.5041, 0.4949, 0.0913], ["In", 0.753, 0.7449, 0.0902], ["As", 0.121, 0.3907, 0.0393], ["As", 0.3819, 0.1196, 0.0456], ["As", 0.1051, 0.8765, 0.0529], ["As", 0.3903, 0.6248, 0.0474], ["As", 0.6213, 0.3743, 0.0425], ["As", 0.8919, 0.1294, 0.0499], ["As", 0.6145, 0.8779, 0.0459], ["As", 0.8786, 0.6181, 0.0395], ["Ga", 0.0007, 0.2511, 0.0018], ["In", 0.2331, 0.9939, 0.0049], ["Ga", 0.0056, 0.7551, 0.0028], ["In", 0.2301, 0.5603, 0.9961], ["Ga", 0.5191, 0.2263, 0.0029], ["In", 0.7609, 0.0033, 0.0064], ["Ga", 0.4679, 0.7805, 0.0046], ["In", 0.7385, 0.4992, 0.9869], ["O", 0.0548, 0.2603, 0.8207], ["Hf", 0.1224, 0.1014, 0.9196], ["Hf", 0.3461, 0.9614, 0.6403], ["O", 0.5323, 0.4147, 0.7224], ["Nb", 0.7352, 0.169, 0.7585], ["Hf", 0.3827, 0.2467, 0.617], ["Hf", 0.6797, 0.428, 0.6892], ["N", 0.1572, 0.8528, 0.7251], ["O", 0.3037, 0.5435, 0.694], ["O", 0.4265, 0.4333, 0.4954], ["Hf", 0.4025, 0.0032, 0.8606], ["N", 0.7357, 0.5008, 0.749], ["O", 0.7226, 0.809, 0.7758], ["O", 0.116, 0.0972, 0.4855], ["O", 0.8931, 0.3239, 0.9691], ["Hf", 0.3656, 0.2594, 0.9023], ["O", 0.852, 0.1592, 0.5111], ["N", 0.9439, 0.2849, 0.5898], ["N", 0.7886, 0.5247, 0.924], ["O", 0.6979, 0.3152, 0.7914], ["Hf", 0.8314, 0.9638, 0.6814], ["O", 0.2015, 0.2757, 0.9199], ["Hf", 0.3821, 0.8363, 0.5381], ["O", 0.0035, 0.0073, 0.6617], ["Nb", 0.6162, 0.2438, 0.8416], ["Hf", 0.6511, 0.152, 0.6485], ["O", 0.0777, 0.6266, 0.4871], ["Hf", 0.766, 0.6285, 0.8755], ["O", 0.2343, 0.2432, 0.5289], ["O", 0.6484, 0.2613, 0.9011], ["O", 0.7287, 0.3501, 0.5294], ["O", 0.9189, 0.8434, 0.9676], ["N", 0.5167, 0.8656, 0.8269], ["O", 0.4796, 0.1644, 0.8621], ["O", 0.6804, 0.2391, 0.7086], ["O", 0.2717, 0.0464, 0.6979], ["O", 0.4907, 0.2828, 0.5692], ["O", 0.8245, 0.9547, 0.5683], ["O", 0.7067, 0.1891, 0.5909], ["O", 0.7343, 0.0196, 0.7362], ["O", 0.7873, 0.0112, 0.9401], ["O", 0.9239, 0.9113, 0.4833], ["Hf", 0.2518, 0.7917, 0.9333], ["O", 0.4418, 0.2439, 0.9548], ["Hf", 0.3614, 0.3897, 0.7247], ["O", 0.7707, 0.4509, 0.5963], ["O", 0.6396, 0.1351, 0.9792], ["O", 0.0063, 0.7828, 0.5652], ["Hf", 0.2661, 0.7272, 0.7087], ["O", 0.6833, 0.992, 0.6543], ["O", 0.3295, 0.0234, 0.806], ["Hf", 0.9475, 0.2753, 0.6552], ["O", 0.4219, 0.8993, 0.5932], ["O", 0.9859, 0.5294, 0.5631], ["Nb", 0.3469, 0.0757, 0.7501], ["O", 0.7326, 0.8147, 0.8935], ["O", 0.5586, 0.9955, 0.9051], ["O", 0.9, 0.6044, 0.6536], ["O", 0.283, 0.9869, 0.5353], ["Hf", 0.0578, 0.6389, 0.8566], ["O", 0.3387, 0.8532, 0.9882], ["O", 0.9468, 0.9267, 0.7344], ["O", 0.5617, 0.5125, 0.9659], ["O", 0.9054, 0.5559, 0.837], ["O", 0.5266, 0.7451, 0.9526], ["Hf", 0.89, 0.8787, 0.91], ["O", 0.1933, 0.9059, 0.623], ["O", 0.9226, 0.7263, 0.885], ["O", 0.1684, 0.9461, 0.9433], ["Hf", 0.2228, 0.4797, 0.6445], ["O", 0.4225, 0.6522, 0.5474], ["O", 0.9142, 0.4119, 0.4934], ["Hf", 0.3427, 0.4702, 0.8373], ["O", 0.2866, 0.0921, 0.894], ["O", 0.9852, 0.0164, 0.8836], ["Nb", 0.8862, 0.4108, 0.5585], ["Hf", 0.1254, 0.3483, 0.8696], ["O", 0.0303, 0.4668, 0.9003], ["Hf", 0.6125, 0.9447, 0.7772], ["Hf", 0.915, 0.159, 0.8488], ["Nb", 0.6312, 0.3588, 0.5767], ["O", 0.6063, 0.3417, 0.6396], ["O", 0.0031, 0.2305, 0.897], ["O", 0.4796, 0.9856, 0.742], ["Hf", 0.9683, 0.523, 0.7038], ["O", 0.3311, 0.4194, 0.5988], ["O", 0.476, 0.1247, 0.6446], ["Nb", 0.7173, 0.6779, 0.7403], ["O", 0.3955, 0.4818, 0.7789], ["Hf", 0.5616, 0.8114, 0.8964], ["Nb", 0.382, 0.4952, 0.5461], ["Nb", 0.7826, 0.7055, 0.6455], ["Nb", 0.1853, 0.0988, 0.5484], ["O", 0.3788, 0.8602, 0.8958], ["Hf", 0.6103, 0.6741, 0.5427], ["O", 0.6958, 0.6998, 0.5987], ["O", 0.3692, 0.864, 0.4728], ["N", 0.0377, 0.0527, 0.5713], ["O", 0.6998, 0.5177, 0.8302], ["O", 0.886, 0.6565, 0.7397], ["Nb", 0.8793, 0.8433, 0.5322], ["O", 0.1553, 0.7402, 0.8882], ["N", 0.6286, 0.1111, 0.7999], ["O", 0.8493, 0.3903, 0.6805], ["O", 0.6783, 0.6014, 0.6807], ["O", 0.8376, 0.1445, 0.6594], ["O", 0.7404, 0.797, 0.6955], ["O", 0.2836, 0.312, 0.8462], ["N", 0.5683, 0.6491, 0.772], ["Nb", 0.4513, 0.7232, 0.8039], ["O", 0.0278, 0.2066, 0.7068], ["O", 0.6108, 0.6009, 0.4828], ["O", 0.7597, 0.1096, 0.8678], ["Hf", 0.8363, 0.4395, 0.8012], ["O", 0.8429, 0.3224, 0.8531], ["O", 0.3614, 0.8215, 0.6747], ["Nb", 0.0796, 0.2657, 0.7594], ["N", 0.7748, 0.7313, 0.519], ["O", 0.3159, 0.3267, 0.6687], ["O", 0.059, 0.7287, 0.8054], ["N", 0.58, 0.642, 0.8837], ["O", 0.1753, 0.5045, 0.8426], ["O", 0.3917, 0.2232, 0.7482], ["O", 0.2337, 0.5199, 0.5336], ["O", 0.1336, 0.6985, 0.9764], ["O", 0.9676, 0.4072, 0.757], ["Nb", 0.4818, 0.5747, 0.9245], ["O", 0.0946, 0.6362, 0.7139], ["O", 0.8825, 0.1684, 0.7842], ["Hf", 0.8871, 0.3883, 0.9125], ["O", 0.5488, 0.8188, 0.5264], ["Hf", 0.5819, 0.4752, 0.7825], ["O", 0.2705, 0.13, 0.6037], ["O", 0.1568, 0.1181, 0.7619], ["O", 0.3795, 0.6376, 0.8452], ["O", 0.8837, 0.8379, 0.6397], ["O", 0.331, 0.629, 0.9435], ["Hf", 0.0365, 0.9156, 0.6093], ["Hf", 0.8644, 0.1266, 0.5677], ["O", 0.2274, 0.7561, 0.528], ["O", 0.0704, 0.4195, 0.6656], ["O", 0.4056, 0.4393, 0.898], ["O", 0.2, 0.3558, 0.7507], ["Hf", 0.0191, 0.7708, 0.7492], ["O", 0.1807, 0.6123, 0.6118], ["O", 0.5616, 0.5016, 0.5658], ["Nb", 0.6655, 0.1042, 0.9207], ["Hf", 0.0972, 0.0091, 0.7142], ["Hf", 0.1184, 0.6395, 0.553], ["O", 0.519, 0.3672, 0.8309], ["O", 0.344, 0.745, 0.763], ["O", 0.0917, 0.1379, 0.978]]}, "definitions": "The barrier for holes is the channel's valence edge less the insulator's, and that for electrons is the insulator's conduction edge less the channel's. By our own rule, the glass's valence edge passes over one filled level for every 20 anions, which in oxides usually puts it 0.2 to 0.7 eV under the highest, and with nitrogen can put it further. Its conduction edge passes over up to as many empty levels that are spread over fewer than ten atoms.", "run_times": ["r²SCAN and HSE06 on the channel's crystal in our DFT code (8 atoms): 279 s on 16 vCPUs (AMD EPYC).", "melt, quench and vibrations of the glass with PET-MAD, 6 runs (101 atoms): 1,010 to 2,439 s each on 4 vCPUs (AMD EPYC, Intel Xeon).", "r²SCAN relaxation of the glass in our DFT code, 6 runs (101 atoms): 142 to 716 s each on 16 vCPUs (AMD EPYC, Intel Xeon).", "levels of the glass in our DFT code, once with HSE06 and twice with dielectric-dependent PBE0, 6 runs (101 atoms): 367 to 940 s each on 16 vCPUs (AMD EPYC, Intel Xeon).", "melt and quench of the insulator on the channel with PET-MAD, 10 runs (240 atoms): 1,214 to 1,780 s each on 16 vCPUs (AMD EPYC).", "r²SCAN relaxation of the stack in our DFT code, 10 runs (240 atoms): 435 to 1,199 s each on 16 vCPUs (Intel Xeon)."]}